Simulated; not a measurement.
{"formula": "TiTaFe2", "space_group": "Fm-3m", "property": "magnetocrystalline anisotropy and orbital moments", "method": {"name": "r²SCAN with spin–orbit coupling, by second variation with a local stand-in for r²SCAN's exchange–correlation kernel in the spins' response", "program": "dft", "known_error": "We haven't tested its orbital moments against measurements."}, "notes": ["Orbital moments are means over a site's atoms, within atomic spheres, in second variation, and positive where parallel to the atom's spin.", "The finest k-mesh has 729 points, with 43 empty bands and a smearing of 0.1 eV.", "The remaining notes are on the crystal's structure and ground state.", "r²SCAN puts the magnetic metals Cr, Fe and Co too low in energy beside many of their compounds, so one that has been made can seem unstable, most of all where that element is among its competing phases.", "r²SCAN can give a metal moments that are too large, or that the real one lacks, and can choose the wrong order."], "structure": {"cell": {"a": 6.036}, "sites": [["Ti", "4a", 0, 0, 0], ["Ta", "4b", 0.5, 0.5, 0.5], ["Fe", "8c", 0.25, 0.25, 0.25]], "relaxed_in": "r²SCAN", "starting_structure": "a calculated one from the Materials Project"}, "values": {"anisotropy_constant_MJ_per_m3": null, "spin_magnetisation_T": 0.22, "orbital_moments_μB": {"spins along a": {"Ti": -0.035, "Ta": -0.007, "Fe": 0.029}}}, "ground_state": {"method": "r²SCAN", "program": "dft", "energy_above_hull_meV_per_atom": 29, "magnetic_order": "ferrimagnetic"}, "notes_on_the_results": {"notes": ["Spin–orbit coupling is added to the collinear state by second variation. In r²SCAN the spin moments within atomic spheres are Ti −0.64, Ta −0.39, Fe 1.40 μB.", "The crystal and its order are cubic, so to second order in the coupling no direction is favoured. The fourth-order constant that is left isn't calculated. In a metal it is usually some hundredths of a MJ/m³, but can be much more where an atom has a large orbital moment."]}, "run_times": {"this_property": ["r²SCAN single point with force-theorem magnetic anisotropy (4 atoms, 9×9×9 k-mesh, spin-polarised): 18 s on 4 vCPUs (AMD EPYC)."]}}